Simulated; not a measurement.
{"formula": "Ni4CuAl", "space_group": "P-1", "property": "magnetocrystalline anisotropy and orbital moments", "method": {"name": "r²SCAN with spin–orbit coupling, in the projected form, by second variation, summed by tetrahedra, without the spins' canting", "program": "dft", "known_error": "On 20 ferromagnetic metals in our tests, given their measured structures and orders, it had the measured easy direction for 16 and the anisotropy constant within a factor of two for 10, but another order can reverse its sign. r²SCAN has no unique form for spins that can tilt. On 60 random magnets with small cells, in the DFT code but with smearing, older PAW data and coarser k-meshes, the spin–orbit part in its multicollinear form, which we trust less, differed from the projected form's by a median of 21%, and had the other sign for 6."}, "notes": ["The anisotropy field is 2K/M, the magnetic hardness is √(K/μ₀M²), and the bound on the energy product is for a coercivity as large as that field.", "The anisotropy is for 0 K, and includes the dipolar energy. We haven't tested the orbital moments against measurements.", "An element's sites are numbered as they come in the structure."], "caution": "The crystal's structure or ground state is in some doubt; see the notes after the results.", "structure": {"cell": {"a": 4.307, "b": 5.57, "c": 6.147, "alpha": 111.25, "beta": 90.96, "gamma": 104.56}, "sites": [["Ni", "2i", 0.044, 0.383, 0.2981], ["Ni", "2i", 0.134, 0.1185, 0.8766], ["Ni", "2i", 0.2001, 0.8715, 0.457], ["Ni", "2i", 0.3712, 0.3691, 0.6294], ["Cu", "2i", 0.2864, 0.6234, 0.0418], ["Al", "2i", 0.4541, 0.1361, 0.2268]], "relaxed_in": "r²SCAN", "starting_structure": "a calculated one from the Alexandria database"}, "values": {"anisotropy_constant_MJ_per_m3": 0.12, "anisotropy_energy_meV_per_magnetic_atom": 0.016, "easy_axis": "[0.11 1 0.76]", "hard_axis": "[0.60 −0.66 1]", "direction_is_clear_of_the_k_point_error": true, "anisotropy_field_T": 1.4, "magnetic_hardness_parameter": 1.85, "bound_on_the_energy_product_kJ_per_m3": 9, "spin_magnetisation_T": 0.21, "orbital_moments_μB": {"spins along [0.11 1 0.76]": {"Ni1": 0.027, "Ni2": 0.011, "Ni3": 0.026, "Ni4": 0.027}, "spins along [1 0.28 −0.10]": {"Ni1": 0.033, "Ni2": 0.014, "Ni3": 0.025, "Ni4": 0.024}}}, "ground_state": {"method": "r²SCAN", "program": "dft", "energy_above_hull_meV_per_atom": 82, "magnetic_order": "ferromagnetic", "kind_of_order_is_decided_in_this_method": false}, "notes_on_the_results": {"notes": ["Spin–orbit coupling is added to the collinear state by second variation. In r²SCAN the spin moments within atomic spheres are Ni1 0.41, Ni2 0.20, Ni3 0.40, Ni4 0.35 μB.", "The easiest direction is [0.11 1 0.76]. Spins along [1 0.28 −0.10] cost 0.0161 meV per magnetic atom more, and along [0.60 −0.66 1], the hardest, 0.0250. The barrier between the first two is K = 0.117 MJ/m³, to within about 0.028 from the k-points and how they are summed.", "In meV per magnetic atom, the energy along [1 0.28 −0.10] less that along [0.11 1 0.76] is made of +0.0085 from spin–orbit coupling in second variation with smearing, +0.0078 from removing the smearing and −0.0002 from the dipolar fields between the atoms (without a sample's shape). Half the change in each element's spin–orbit energy is Ni +0.0051, Cu +0.0035, Al +0.0000. That splits what two elements cause together equally between them, and would add up to the first part if second order were exact. The shares leave out what removing the smearing adds, so they are at best a rough guide to which element causes the anisotropy.", "Orbital moments are means over a site's atoms, projected on orthogonalised (Löwdin) atomic orbitals, in second variation, and positive where parallel to the atom's spin.", "The dipolar part is summed over the spin density of the run without spin–orbit coupling. It leaves out each atom's field on itself, taking an atom to be all the points that lie nearest to it.", "In its projected form, r²SCAN sees the spin density only along the direction that is being tested, so a tilt of the spins away from that direction has no exchange field. Symmetry lets the spins cant when they lie along some of these directions. The projected form leaves out the energy of that canting, which can exceed the whole anisotropy, and reverse its sign.", "The finest k-mesh has 2,592 points. The directions' energies are summed on it by tetrahedra, which have no smearing but converge more slowly with the k-mesh. The density, the spin and orbital moments and the elements' shares have a Gaussian smearing of 0.1 eV. The PAW data and the cutoff, of 528 eV, are the defaults of the DFT code.", "The remaining notes are on the crystal's structure and ground state.", "The magnetic order is undecided, since the lowest states are too close to rank with confidence. DFT often gives a metal weak moments that the real one lacks, so this one's may not be real."]}, "run_times": {"this_property": ["r²SCAN single point (12 atoms, 324 k-points, spin-polarised): 30 s on 16 vCPUs (Intel Xeon).", "NumPy and SciPy, dipolar sum over the spin density: 4 s on 16 vCPUs (Intel Xeon).", "r²SCAN single point with force-theorem magnetic anisotropy, continued from the converged state (12 atoms, 324 k-points, 2,592-point k-mesh for the non-self-consistent bands, spin-polarised): 6.2 min on 16 vCPUs (Intel Xeon).", "Together these used 1.8 vCPU-hours."]}}